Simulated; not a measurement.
{"formula": "Na2Ge3P3", "space_group": "C2/m", "property": "point defect", "of": {"defect": "Na vacancy", "site": ["Na", "4i", 0.1674, 0, 0.3608]}, "method": {"name": "HSE06 supercell at one k-point, with the atoms held where r²SCAN left them after a search in PBEsol, and corrected for its size", "program": "VASP 6.6.1, with our DFT code for the band gap and the permittivities, and pydefect 0.10.1 for the correction", "known_error": "This sort of defect wasn't checked systematically, but donors' levels deeper than 0.1 eV were 0.3 eV from measured ones on average, and anion vacancies' 0.5 eV; it binds localised holes less deeply than our study in r²SCAN, by up to 2 eV in the widest gaps."}, "notes": ["A shallow level's depth isn't the hybrid's own, since the model takes its mass and permittivity from the study in r²SCAN.", "The remaining notes are on the crystal's structure and ground state.", "The gap in r²SCAN is typically 20 to 30% too narrow, by our tests."], "structure": {"cell": {"a": 17.614, "b": 3.615, "c": 11.374, "beta": 93.06}, "sites": [["Na", "4i", 0.1531, 0, 0.0345], ["Na", "4i", 0.1674, 0, 0.3608], ["Ge", "4i", 0.01, 0, 0.207], ["Ge", "4i", 0.0433, 0, 0.5885], ["Ge", "4i", 0.3273, 0, 0.2376], ["P", "4i", 0.2522, 0, 0.804], ["P", "4i", 0.373, 0, 0.4373], ["P", "4i", 0.4356, 0, 0.1288]], "relaxed_in": "r²SCAN", "starting_structure": "a calculated one from the Open Quantum Materials Database"}, "values": {"host_band_gap_eV": 1.73, "stable_charges": [0, -1], "further_charges_may_be_stable": true, "transition_levels": [{"charges": "0/-1", "above_valence_band_eV": 0.05, "below_conduction_band_eV": 1.67, "kind": "shallow acceptor"}]}, "ground_state": {"method": "r²SCAN", "program": "our DFT code", "energy_above_hull_meV_per_atom": 0, "magnetic_order": "none"}, "notes_on_the_results": {"notes": ["Charges from +3 to −1 were calculated, in a supercell of 48 atoms whose images lie 10.3 Å apart. There, at one mean-value k-point, away from Γ, VASP relaxed 13 defect structures with PBEsol, and then, with r²SCAN, the best at each charge that the defect held. A relaxation stops, often at its first step in the second functional, once it is predicted to gain under 4 meV more in the first or 8 meV in the second, and that gain is counted. One that runs out of steps may have up to 50 meV left. The size correction (after Kumagai and Oba) uses a static permittivity of 11.3 to 13.0 by axis. Of two sites it is on the one that is lowest at a charge of +1, by 0.26 eV in PBEsol. Its other charges were started only there, and on another site its levels may differ.", "VASP then ran HSE06 on three of the defect's structures and on the perfect cell, with the atoms held. Those are the states that were stable in r²SCAN or might become so, and the hybrid hasn't tested any other charge. The valence-band top is the perfect cell's highest level, moved by r²SCAN's step from its k-point to the true top, and the gap of 1.7 eV is HSE06's by our DFT code.", "As the Fermi level rises through the gap, the defect's charge goes from 0 to −1. (0/−1) is shallow: no deeper state of its hole was found, and a hydrogen-like model with a calculated band mass of 0.59 free-electron masses binds it by roughly 0.053 eV. No positive state was found to be stable in the gap (but no starting structure put a second hole into the first one's distortion).", "Counting from the valence-band top, the study from r²SCAN's energies, in the same gap, has (0/−1) at 0.25 eV. That study's energy at a charge of 0 isn't plain r²SCAN's, whose self-interaction tends to spread a carrier. The trapped hole's energy is taken from its orbital, as calculated in the same structure without that carrier.", "At a charge of −1, its 4 nearest P (at first 3.02 Å away) move by under 0.05 Å on average, its 3 nearest Ge (at first 3.20 to 3.48 Å away) move about 0.05 Å inwards, and its 2 nearest Na (at first 3.62 Å away) move about 0.2 Å inwards."]}, "run_times": {"this_property": ["Our DFT code, r²SCAN single point (16 atoms, 48 k-points): 19 s on 4 vCPUs (Intel Xeon).", "Our DFT code, HSE06 single point with band energies (16 atoms, 60 k-points, bands at 6 k-points): 2.5 min on 32 vCPUs (Intel Xeon).", "Our DFT code, r²SCAN single point with band energies (16 atoms, 60 k-points, bands at 4 k-points): 24 s on 4 vCPUs (Intel Xeon).", "Our DFT code, r²SCAN DFPT Γ-point phonons, permittivity and Born charges with their ground state (16 atoms, 60 k-points, further k-points of its own for the field's response): 80 s on 16 vCPUs (AMD EPYC).", "pydefect, finite-size charge corrections, 41 runs: 2 to 4 s each on 4 vCPUs (AMD EPYC), summing to 1.8 min.", "Its runs, timed or not, include those on the perfect crystal, and the semilocal search for the defect's structures."]}}